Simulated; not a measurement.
{"property": "capture of carriers at a defect's level", "host": "monoclinic HfO₂", "formula": "HfO2", "space_group": "P2_1/c", "defect": "an interstitial Ru", "symbol": "Ru_i", "level": "(+2/+1)", "series": ["Capture at the levels of Ru_i in monoclinic HfO₂", "Capture at the (+2/+1) level of Ru_i in monoclinic HfO₂, alone and with a neighbouring defect", "Capture at the (+2/+1) level of interstitials in monoclinic HfO₂", "Capture at the (+2/+1) level of interstitial Ru, in several hosts"], "method": "Every value is calculated by DFT, and not measured, in our plane-wave PAW DFT code. Each is under its method's name: the screened hybrid HSE06; DD-r²SCAN, which is r²SCAN with a share of 1/ε∞ = 0.22 of unscreened exact exchange; the middle-range hybrid HISS; or plain r²SCAN, whose gap is too narrow. The cell has 144 sites, on r²SCAN's lattice, with one mean-value k-point and smooth cutoffs centred on 510 eV (HSE06 and HISS) and 540 eV (DD-r²SCAN and r²SCAN). Each charge's start came from a search of many sites, shapes and spins in r²SCAN and HSE06. HSE06 relaxed those starts. To find two states that a downhill path joins, one charge's structure is then given the other charge and relaxed. Each method relaxed both states at those spins, and followed each along the line through the minima, with closed shells kept unpolarised. Lower electronic states were searched for at both minima's structures, and not at the other points. The points take a looser SCF tolerance than the default, which moved a test's energy by under 0.2 meV. Where the carrier leaves its orbital on the defect, the difference of the two curves is extended as a straight line. Levels have Kumagai and Oba's correction (Phys. Rev. B 89, 195205), and count from that method's own band edges. The ions beyond the cell are added, as a second vibration that a point charge displaces, to the relaxation energies, Huang–Rhys factors, light, barriers and cross-sections. Cross-sections follow Alkauskas, Yan and Van de Walle (Phys. Rev. B 90, 075202), on each method's anharmonic curves. All take HSE06's electron–phonon coupling with the bands within 26 meV of the edge, uncorrected for the cell's charge, and a point charge's Sommerfeld factor at HSE06's harmonic mean mass. That analysis is by our own code. There is no spin–orbit coupling, dispersion term, vibrational entropy or narrowing of the gap by vibrations.", "lab_check": {"result": "This kind missed most of the marks that were set before it was compared with measurements. Only its levels passed. The figures are HSE06's, mostly for Si, Ge and GaN, and no gate oxide or silicon nitride was checked.", "levels": "Passed in HSE06 and DD-r²SCAN, and missed in the other two. 55 of 57 were found, and missed by 0.13 eV on average (10% of the gap), and by up to 0.67. DD-r²SCAN's missed by 0.13, HISS's by 0.18 and r²SCAN's by 0.28. Differences within a host missed by 0.14 eV, which is 90% of their mean size, though those over 0.2 eV had the right sign in 93% of pairs. The only three in oxides (Ga₂O₃ and ZnO) were all about 0.4 eV too shallow (34 to 71% of their depth). HSE06's gaps of GaN and AlN are 8% too narrow, and the other hybrids' 5 to 16% too wide. Oxides' gaps may be further off.", "relaxation_energies": "Missed. 20 were too large by 0.17 eV on average (53% of the measured mean), as an offset and not a factor, and the other hybrids' were larger still. In GaN about 0.07 eV of that comes from how the measured ones are defined. Changes within a host were good to 28%, and those over 0.1 eV had the right sign in 96% of pairs. Ten phonon energies were 37% too low, largely as they leave out the ions beyond the cell.", "light": "Missed. All 16 energies were too low, by 0.45 eV on average (17%; DD-r²SCAN's missed by 12% and HISS's by 11%) and by up to 1.3 in ZnO, though changes over 0.2 eV within a host all had the right sign. Ten widths in GaN were within 11% on average, but their order was unreliable.", "cross_sections": "Missed badly. 30 of 44 got a value. The 16 that release under three times their relaxation energy were off by a median factor of 10, and by up to 10⁵. The other 14 were off by a median factor of about 6,000, and by up to 10¹⁰ or more, nearly all too low, as were all 7 at attractive centres.", "barriers": "Missed. The cross-sections' own had a value for only 11, which missed by 0.02 eV on average, or as much as their size. Of the 16 classical barriers on the curves, 8 were under 0.1 eV, and the rest were 0.12 to 2.3 eV. So a high barrier or a small cross-section here doesn't show that the real capture is slow."}, "known_error": "A random sample, of 69 levels of 25 defects, was repeated in HSE06 in a cell about twice as large, at one k-point. In gaps over 2 eV the levels moved by 0.3% of the gap on average, the relaxation energies by 1.5% of their mean and the barriers by 5% of theirs. In narrower gaps those were 1.3%, 7% and 27%, the last mostly in a few cases. Cross-sections typically moved under twofold, but at worst by over 10⁵ (in Ge). By the later, fuller set of those repeats, about one in nine distances between the minima, and one in seven Huang–Rhys factors, moved by 10% or more. Searching 26 crossings in all coordinates changed their barriers by about 20% of their mean, and lowered 5 by over 0.1 eV. In a small cell, VASP's HSE06 repeated 172 sums of the two relaxation energies to 0.3% of their mean in the wider gaps, and to 0.5% in the narrower. In one more it ended in another electronic state, and was 55% higher. A barrier that rests on an extended curve is rough. Searching 47 defects again, with three times the random moves, found a state that was over 0.1 eV lower at 5 of their 154 stable charges (3%), all in oxides.", "definitions": "Q is the mass-weighted distance along the straight line from the higher charge's minimum (x = 0) to the lower's (x = 1). A charge's relaxation energy is its energy at the other's structure above its own minimum. Its phonon energy is from the cell's curvature along Q about that minimum, and its Huang–Rhys factor counts the phonons in its relaxation. A barrier on the curves is the least classical energy at which the two states meet, with the carrier at its band's edge. Tunnelling or a crossing off the line can make a real activation energy far lower, and a repulsive centre's field adds to it. Marcus's is (released − λ)²/4λ, for the mean relaxation energy λ, where the two are within twofold. A capture is inverted if it releases more than the final charge's relaxation energy. Light's energies are vertical ones, between the level and that band's edge. They're given where they lie in the gap and both charges keep the carrier on the defect, and don't show that it glows. A width is at half height, for a Gaussian. It takes one vibration along the line for all those in the cell, and so is narrower than they would give wherever soft and stiff ones both take part. A cross-section is for direct capture by many phonons alone, into one final structure, and is the coefficient over √(3kT/m), with the density-of-states mass. It leaves out capture through excited or hydrogen-like states, other vibrations, Auger capture and light, so a real one can be far larger. The carrier is taken to be in its band, though many oxides trap holes by themselves. A host's atom between the sites, with an empty site beside it, has sometimes just swung aside by about 1 Å, with its bonds whole. A small v is a vacancy.", "notes_with_values_in_HSE06_unless_they_name_another_method": ["In this host HSE06 traps a hole with no defect, about 0.11 eV from its band's edge. So a defect binds one only by as much as its level is deeper than that.", "Some of these results are doubtful; see the notes after them."], "band_gap_eV": {"HSE06": 5.72, "DD-r²SCAN": 6.58, "HISS": 6.58, "r²SCAN": 4.59}, "level_above_valence_band_eV": {"HSE06": 2.71, "DD-r²SCAN": 3.2, "HISS": 3.33, "r²SCAN": 1.99}, "distance_between_the_minima_u½Å": {"HSE06": 1.77, "DD-r²SCAN": 1.8, "HISS": 1.79, "r²SCAN": 1.75}, "longest_move_of_an_atom_Å": {"HSE06": 0.08, "DD-r²SCAN": 0.08, "HISS": 0.08, "r²SCAN": 0.08}, "part_of_each_relaxation_energy_from_ions_beyond_the_cell_eV": 0.28, "states": [{"charge": 2, "net_spin_μB": 2, "structure_in_HSE06": "One Ru lies between the sites, with 4 O at 1.99 to 2.00 Å and 2 Hf at 2.57 Å.", "relaxation_energy_eV": {"HSE06": 0.87, "DD-r²SCAN": 0.91, "HISS": 0.94, "r²SCAN": 0.82}, "phonon_energy_meV": {"HSE06": 40, "DD-r²SCAN": 41, "HISS": 42, "r²SCAN": 39}, "Huang_Rhys_factor": {"HSE06": 18.0, "DD-r²SCAN": 19.0, "HISS": 19.0, "r²SCAN": 17.0}}, {"charge": 1, "net_spin_μB": 1, "structure_in_HSE06": "One Ru lies between the sites, with 6 O at 2.06 to 2.67 Å and 2 Hf at 2.52 Å.", "relaxation_energy_eV": {"HSE06": 0.86, "DD-r²SCAN": 0.9, "HISS": 0.93, "r²SCAN": 0.81}, "phonon_energy_meV": {"HSE06": 39, "DD-r²SCAN": 40, "HISS": 41, "r²SCAN": 38}, "Huang_Rhys_factor": {"HSE06": 18.0, "DD-r²SCAN": 19.0, "HISS": 19.0, "r²SCAN": 17.0}}], "electron_capture": {"reaction": "Ru_i(+2) + e⁻ → Ru_i(+1)", "centre": "attractive", "energy_released_eV": {"HSE06": 3.01, "DD-r²SCAN": 3.38, "HISS": 3.25, "r²SCAN": 2.6}, "Marcus's_barrier_eV": {"HSE06": 1.33, "DD-r²SCAN": 1.7, "HISS": 1.44, "r²SCAN": 0.98}, "emitted_light_eV": {"HSE06": 2.15, "DD-r²SCAN": 2.48, "HISS": 2.32, "r²SCAN": 1.79}, "its_width_at_0_K_eV": {"HSE06": 0.51, "DD-r²SCAN": 0.52, "HISS": 0.53, "r²SCAN": 0.49}, "absorbed_light_that_frees_the_carrier_eV": {"HSE06": 3.88, "DD-r²SCAN": 4.29, "HISS": 4.18, "r²SCAN": 3.42}, "doubts_on_the_cross_section": "In HSE06 the capture releases over three times its relaxation energy, where one vibration gives far too little, and other routes usually take over. The coupling along the line is very weak, as it is where symmetry forbids it, so other vibrations, or a band just past the edge, may carry the capture. An attractive centre often captures much faster through its hydrogen-like states.", "direct_multiphonon_cross_section_at_300_K_cm²": {"HSE06": "under 1e-24", "DD-r²SCAN": "under 1e-24", "HISS": "under 1e-24", "r²SCAN": "under 1e-24"}, "in_HSE06": {"coupling_eV_per_u½Å": 0.0001, "coupling_taken_at": "Ru_i(+1)", "Sommerfeld_factor_at_300_K": 21.0}}, "hole_capture": {"reaction": "Ru_i(+1) + h⁺ → Ru_i(+2)", "centre": "repulsive", "energy_released_eV": {"HSE06": 2.71, "DD-r²SCAN": 3.2, "HISS": 3.33, "r²SCAN": 1.99}, "Marcus's_barrier_eV": {"HSE06": 0.98, "DD-r²SCAN": 1.46, "HISS": 1.54, "r²SCAN": 0.42}, "emitted_light_eV": {"HSE06": 1.84, "DD-r²SCAN": 2.29, "HISS": 2.39, "r²SCAN": 1.17}, "its_width_at_0_K_eV": {"HSE06": 0.51, "DD-r²SCAN": 0.52, "HISS": 0.53, "r²SCAN": 0.49}, "absorbed_light_that_frees_the_carrier_eV": {"HSE06": 3.57, "DD-r²SCAN": 4.1, "HISS": 4.26, "r²SCAN": 2.8}, "doubts_on_the_cross_section": "In HSE06 the capture releases over three times its relaxation energy, where one vibration gives far too little, and other routes usually take over.", "direct_multiphonon_cross_section_at_300_K_cm²": {"HSE06": "under 1e-24", "DD-r²SCAN": "under 1e-24", "HISS": "under 1e-24", "r²SCAN": 2.9e-23}, "in_HSE06": {"coupling_eV_per_u½Å": 0.0031, "coupling_taken_at": "Ru_i(+2)", "Sommerfeld_factor_at_300_K": 0.0014}}, "agreement_between_methods": {"the_level_lies": {"in the gap's lower half": "HSE06, DD-r²SCAN and r²SCAN", "in the gap's upper half": "HISS"}, "the_lower_barrier_on_the_curves_is": {"the hole's": "HSE06, DD-r²SCAN and r²SCAN", "neither, within 0.05 eV or both too high": "HISS"}, "the_electron's_capture_is": {"inverted": "HSE06, DD-r²SCAN, HISS and r²SCAN"}, "the_hole's_capture_is": {"inverted": "HSE06, DD-r²SCAN, HISS and r²SCAN"}, "range_of_λ_among_the_hybrids_as_percent_of_its_mean": 7}, "atoms_in_HSE06": {"orbital_that_takes_the_carrier": "By Löwdin's projections at x = 0.5 and one k-point, which can make like atoms differ, it has 80% on Ru1 (mostly d), and 0% on the half of the atoms that is furthest from the defect.", "bonds_and_near_distances_that_change_most_Å_from_+2_to_+1": ["O2–Ru1 1.995 → 2.072", "O1–Ru1 1.995 → 2.072", "O3–Ru1 2.000 → 2.058", "O4–Ru1 2.000 → 2.058", "Hf3–O1 2.215 → 2.161", "Hf4–O2 2.215 → 2.161"], "columns": "atom | place at x = 0, in Å from the defect's middle | move to x = 1, in Å | moments at x = 0 and 1, in μB | Bader charges likewise", "nearest_atoms": ["Ru1 | 0.00 0.00 0.00 | 0.00 0.00 0.00 | 1.58 0.82 | 1.05 0.62", "O1 | 0.04 0.89 -1.78 | 0.01 0.04 -0.07 | 0.06 0.00 | -1.30 -1.32", "O2 | -0.04 -0.89 1.78 | -0.01 -0.04 0.07 | 0.06 0.00 | -1.30 -1.32", "O3 | 0.51 -1.73 -0.86 | 0.03 -0.04 -0.03 | 0.04 0.01 | -1.29 -1.31", "O4 | -0.51 1.73 0.86 | -0.03 0.04 0.03 | 0.04 0.01 | -1.29 -1.31", "Hf1 | -1.91 0.22 1.70 | 0.04 -0.01 -0.01 | 0.01 0.01 | 2.68 2.67", "Hf2 | 1.91 -0.22 -1.69 | -0.04 0.01 0.01 | 0.01 0.01 | 2.68 2.67", "O5 | -2.32 -1.25 0.14 | -0.03 -0.02 0.00 | 0.06 0.05 | -1.40 -1.40", "O6 | 2.32 1.25 -0.14 | 0.03 0.02 0.00 | 0.06 0.05 | -1.40 -1.40", "Hf3 | -0.80 0.19 -3.71 | 0.00 0.01 0.00 | 0.01 0.00 | 2.79 2.78", "Hf4 | 0.80 -0.19 3.71 | 0.00 -0.01 0.00 | 0.01 0.00 | 2.79 2.78"]}, "curves_in_HSE06": {"columns": "x | Q in u½Å | the cell's energy in eV above its own minimum, of Ru_i(+2) | of Ru_i(+1). Brackets mark a point that the curve leaves out, as one charge's electrons are changing their state there or before it, and a dash one that wasn't obtained.", "points": ["-2.01 | -3.56 | 2.607 | (5.360)", "-1.49 | -2.63 | 1.406 | 3.658", "-0.99 | -1.74 | 0.606 | 2.314", "-0.48 | -0.86 | 0.144 | 1.284", "0.00 | 0.00 | 0.000 | 0.579", "0.25 | 0.44 | 0.038 | 0.324", "0.50 | 0.88 | 0.149 | 0.144", "0.75 | 1.32 | 0.332 | 0.036", "1.00 | 1.77 | 0.586 | 0.000", "1.49 | 2.64 | 1.288 | 0.138", "2.03 | 3.59 | 2.342 | 0.596", "2.59 | 4.57 | 3.724 | 1.395", "3.18 | 5.61 | 5.493 | 2.593"]}, "host_crystal": {"primitive_cell_Å": ["5.1136 0.0000 -0.0068", "0.0000 5.1816 0.0000", "-0.8647 0.0000 5.2237"], "supercell_matrix": [[-1, 2, -1], [1, 2, 1], [2, -1, -1]], "nearest_image_Å": 12.4, "means_over_directions_in_r²SCAN": {"optical_permittivity": 4.55, "static_permittivity": 17.6, "mean_longitudinal_optical_phonon_meV": 83}, "masses_of_one_band_and_valley_in_HSE06": {"electron": {"density_of_states": 1.6, "harmonic_mean": 1.3}, "hole": {"density_of_states": 3.1, "harmonic_mean": 2.7}}}, "notes_on_the_results": {"notes_with_values_in_HSE06_unless_they_name_another_method": ["In the search for starts Ru_i(+2) had another spin within 0.1 eV, so its spin is undecided."]}, "run_times": ["HSE06 relaxation and search for lower electronic states in our DFT code, 3 runs (145 atoms): 36 to 51 s each on one H200.", "HSE06 in our DFT code: both charges' relaxations, the points of both curves, and the searches for lower electronic states (145 atoms): 382 s on one H200.", "HSE06 relaxation of the perfect supercell, and band edges in the primitive cell, in our DFT code (144 atoms): 19 s on one H200.", "HSE06 electron–phonon couplings with the band edges in our DFT code (145 atoms): 220 s on one H200.", "DD-r²SCAN in our DFT code: both charges' relaxations, the points of both curves, and the searches for lower electronic states (145 atoms): 480 s on one H200.", "DD-r²SCAN relaxation of the perfect supercell, and band edges in the primitive cell, in our DFT code (144 atoms): 17 s on one H200.", "HISS in our DFT code: both charges' relaxations, the points of both curves, and the searches for lower electronic states (145 atoms): 464 s on one H200.", "HISS relaxation of the perfect supercell, and band edges in the primitive cell, in our DFT code (144 atoms): 49 s on one H200.", "r²SCAN in our DFT code: both charges' relaxations, the points of both curves, and the searches for lower electronic states (145 atoms): 1,243 s on 32 vCPUs (Intel Xeon).", "r²SCAN relaxation of the perfect supercell, and band edges in the primitive cell, in our DFT code (144 atoms): 20 s on 32 vCPUs (AMD EPYC)."]}